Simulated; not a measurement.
{"formula": "BaAu2F12", "space_group": "P-43m", "property": "Mössbauer parameters", "of": {"nucleus": "197Au"}, "method": {"name": "r²SCAN", "program": "dft", "known_error": "Those of linear gold(I) were 11 to 38% too small, and those of square-planar gold(III) up to 1.9 mm/s off, most of all where the measured one is near zero."}, "notes": ["Spin–orbit coupling is left out, which can move the gradients at and beside Au. In our tests it moved some heavy elements' by next to nothing, and Bi's in Bi₂Se₃ by over half.", "The remaining notes are on the crystal's structure and ground state.", "A real form can lie above another if it is made at high pressure or temperature. DFT can also misrank two forms, as r²SCAN puts rutile above anatase, and hcp Co above bcc.", "In our tests on compounds of Rh, Ir, Pd, Pt or Au with oxygen or a halogen, the gap in r²SCAN was typically 30 to 50% narrower than HSE06's, which may itself be too wide.", "With spin–orbit coupling a gap in r²SCAN is usually too narrow, so it needn't be nearer the real one than the gap without."], "caution": "The crystal's structure or ground state is in some doubt; see the notes after the results.", "structure": {"cell": {"a": 10.267}, "sites": [["Ba", "1a", 0, 0, 0], ["Ba", "3d", 0.5, 0, 0], ["Au", "4e", 0.2141, 0.2141, 0.2141], ["Au", "4e", 0.7164, 0.7164, 0.7164], ["F", "12i", 0.0858, 0.0858, 0.2654], ["F", "12i", 0.1578, 0.1578, 0.6496], ["F", "12i", 0.3356, 0.3356, 0.1507], ["F", "12i", 0.4049, 0.4049, 0.7804]], "relaxed_in": "r²SCAN", "starting_structure": "a measured one from the Crystallography Open Database"}, "values": {"sites": {"Au1": {"isomer_shift_mm_per_s": null, "quadrupole_splitting_mm_per_s": -0.3, "Vzz_1e21_V_per_m2": -2.78, "asymmetry": 0, "Vzz_axis": "along ⟨111⟩"}, "Au2": {"isomer_shift_mm_per_s": null, "quadrupole_splitting_mm_per_s": -0.28, "Vzz_1e21_V_per_m2": -2.64, "asymmetry": 0, "Vzz_axis": "along ⟨111⟩"}}}, "ground_state": {"method": "r²SCAN", "program": "dft", "energy_above_hull_meV_per_atom": 39, "magnetic_order": "none"}, "notes_on_the_results": {"notes": ["The parameters are for atoms at rest. Velocities are for the γ ray of 77.3 keV. The splitting has the sign of eQVzz, for the ground level's tabulated quadrupole moment Q of +547 mb (Stone, IAEA, INDC(NDS)-0833, 2021). A site's number counts its element's sites in the structure's order.", "At Au1 the isomer shift comes out as +0.73 mm/s.", "At Au2 the isomer shift comes out as +0.57 mm/s.", "By Löwdin's projections in the DFT code, Au1's d orbitals hold 8.24 electrons, and dxy + dx²−y² − (dxz + dyz)/2 − dz² is +0.03, with z along the axis of Vzz; Au2's d orbitals hold 8.22 electrons, and dxy + dx²−y² − (dxz + dyz)/2 − dz² is −0.05, with z along the axis of Vzz. These counts move charge from anions to cations, so they compare only between sites with like neighbours, and to about 0.03 electron. A positive imbalance makes Vzz more positive, but uneven p orbitals, which aren't counted, often outweigh it.", "The isomer shift is against a source in Pt, from the density at the nucleus by a straight line that is fitted to the measured shifts of 12 sites. It misses those by nearly a fifth of their range, so the shift isn't given as a value.", "The remaining notes are on the crystal's structure and ground state.", "The crystal's relaxation moved far from the starting structure.", "Its volume ends 12% larger than in the measured structure from which it began, which is beyond the usual error.", "The crystal lies 39 meV per atom above another structure of this formula, one built by analogy with a form of BaSb₂F₁₂, in space group P1.", "The ground state's band edges weren't searched for again with spin–orbit coupling, so its gap with that may be too wide."]}, "run_times": {"this_property": ["r²SCAN single point with electric field gradients (60 atoms, 54 k-points): 2.8 min on 4 vCPUs (Intel Xeon).", "r²SCAN single point (60 atoms, 54 k-points): 50 s on 16 vCPUs (AMD EPYC).", "Together these used 24 vCPU-minutes."]}}